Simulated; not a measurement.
{"film": "amorphous In–Zn oxide (In:Zn = 1:5)", "defect": "one Cl in place of an O", "series": "Cl atoms in place of O in amorphous In–Zn oxide (In:Zn = 1:5), from site to site", "method": "Plane-wave PAW DFT in our DFT code, at the one k-point (¼, ¼, ¼) and at the film's own fixed lattice. r²SCAN found the structures, with the middle of a smooth cutoff at 330 eV in the searches and then at 540 eV. HSE06, DD-PBE0 and HISS are single points at those structures, at 510 eV. DD-PBE0 has 1/ε∞ = 0.253 of exact exchange, by the film's calculated ε∞, and HISS is a double range-separated hybrid. An even number of electrons was relaxed without spin, and then tested for a lower magnetic state in r²SCAN, but not in the hybrids. \"HSE06, relaxed\" is no single point, but has each structure converged again in HSE06. At each charge DFT relaxed starting structures about the site. Where a first round of those gave a form of the wanted sort, with an even number of electrons, a learned potential proposed more. The lowest form of that sort was taken, which needn't be the lowest in the cell. Where hops were searched, it then settled, step by step, into any lower minimum that it reaches with its charge kept, either over less than 0.2 eV or, if that minimum is no hop away, by a way no higher than its lowest hop. The film wasn't annealed about it. At +1 it's the ion Cl⁻ at the chosen O's site, or within 2.5 Å of it. At −1, r²SCAN searched for a form that traps two further electrons on metals, of which one lies within 4.2 Å of that site or of the ion. Where there is none, or the level (+1/−1) lies over the conduction edge, it's a shallow donor as far as this search shows, and any such trap is at most metastable. Its starts had the ion at or beside its site, so that form and level are for an ion that has had no time to diffuse away. Parting into a neutral vacancy and a distant ion is often lower, and is estimated apart, where both were calculated. That adds the vacancy's formation energy to that of the added ion that is its cell's lowest in r²SCAN, with no interaction or barrier. Charge 0 wasn't searched, since all three traps of one electron that we tested gave it to the band in a larger cell. A formation energy has the Fermi level at the same method's conduction edge, counts Cl from ½Cl₂ and O from ½O₂ at rest, and has Kumagai and Oba's correction for a charge's images. A level (q/q′) is the Fermi level at which those charges' lowest forms tie. Unless they say otherwise, levels are counted from the same method's conduction edge in the perfect cell, with its atoms at rest, so a positive one is in the band. The valence edge is that cell's highest filled level, and a level under it means that the holes would rather be in the band. Two charges' forms may lie at different places, and what is calculated from both then includes the energy of that move. The edges are from a 2×2×2 mesh through Γ. Electrons that spread over more than a quarter of the atoms are the band's, and give no value. Atoms' charges and spins, lengths and harmonic wavenumbers are r²SCAN's, the last with all but the defect's own atoms held. A free energy adds the ideal gases, those atoms' modes and an O₂'s spin states, less the chosen O's three modes for each O of the film that those atoms include or replace, and no other change in the film's vibrations or edges. To see whether the glass itself had relaxed, each of r²SCAN's forms was undone and relaxed, which can miss a gain. A form one hop away wasn't, and may include one. It's the end of a hop that was recorded, and others may end lower. In, Ga and Zn count as bonded to O, F or N within 2.65, 2.35 and 2.5 Å, and to Cl within 0.35 more. Two anions are bonded within 2.1 Å, or 2.3 with Cl. A metal's count of O leaves out an added O₂. Its bond to O is broken or made if it passes that length by 0.15 Å on both sides. Coordinates are in Å from the middle of the defect's anions, or from the O that has most of a lone hole, as are a form's distances to the chosen site and to other forms. The film's change leaves out any atom that is added or taken out, with its bonds.", "film's_making": "The film is modelled by 6 cubic, periodic and stoichiometric cells of 150 atoms, with no surface and no hydrogen of their own. A learned potential cooled each from a melt, at 30 K/ps from 1,900 to 700 K, at no pressure. Most compositions were cooled more slowly, but those like this one then tend to crystallise. 2 more of this film's cells were dropped for beginning to crystallise. r²SCAN relaxed the cells to zero pressure, though a cube keeps a shear stress of about 1 GPa, and aged them: it put a vacancy (neutral, and +2) or a proton at each O, or a hydride beside each metal atom, relaxed, undid that and relaxed again, and kept any form that was over 0.04 eV lower with no O–O or metal–metal bond. A wider search can still find lower ones. A sputtered or ALD film isn't made so, and its structure may differ.", "known_errors": "At 30 sites of ten such defects in three compositions, r²SCAN's search was repeated with up to twice the starts and other random shakes. Of their 55 forms, 51 kept their energy within 0.05 eV. The other four differed by 0.3 to 0.5 eV (20 to 35% of r²SCAN's mean gap), two each way, so a search can miss a lower form. The two that fell were among the five traps beside F or Cl, so the level (+1/−1) may well be too high, there by 0.15 eV. In cells four times as large, relaxed again in r²SCAN at the lower cutoff and with no new search, 55 formation energies moved by 0.13 eV, and 39 levels by 0.12 (root mean squares; both about 9% of that gap). Those of charged added O, of two holes and of two trapped electrons moved by up to 0.5. At the same structures, 16 r²SCAN levels differed in VASP by 0.04 eV, and 47 formation energies by 0.08 (root mean squares; 3 and 6% of that gap). At 15 sites this defect's formation energy at +1 was higher there, by 0.13 eV (9%) on average, for a reason that we haven't traced. From each method's conduction edge, 27 two-electron levels of added O, and of N, F or Cl in an O's place, lay on average 0.60 eV higher in r²SCAN than in the RPA with G₀W₀'s edge, and 0.42 higher in HSE06 (20 and 14% of G₀W₀'s gap). DD-PBE0's and HISS's differed from the RPA's by 2 and 4% of it (root mean squares).", "lab_check": "No energy or level of this defect in an amorphous film was compared with a measurement, so those and their trends with composition are unchecked. In crystals, the enthalpies of making ZnCl₂, GaCl₃ and InCl₃ from their metals' oxides and Cl₂, with O₂ given off, were compared with measured ones, at 298 K and with r²SCAN's harmonic modes. HSE06's were 0.06 eV off for each Cl (a root mean square; 25% of these small enthalpies), within our bar of 0.2 eV, r²SCAN's 28%, DD-PBE0's 24% and HISS's 9%. HSE06's changes between metals were off by 12% of the measured changes, within our bar of 50%. None has dispersion, which would lower these open crystals, so errors may cancel there. HSE06's gap of amorphous InGaZnO₄ is 21% under measured ones, and DD-PBE0's and HISS's are 8 to 9% over.", "cell": {"atoms": "In12 Zn60 O78", "side_Å": 12.18, "film's_density_g/cm³": 5.92}, "site": "cell 5, site 147 (In2Zn2), an O that was chosen at random, apart from its cell's others, though its defect then led to a lower form of the cell", "that_O_in_the_perfect_film": {"its_metals_(and_how_many_O_each_has)": "Zn at 2.01 Å (4 O), Zn at 2.07 Å (4 O), In at 2.21 Å (6 O), In at 2.21 Å (5 O)", "Bader_charge_e": -1.29, "electron's_potential_energy_over_the_mean_at_O_eV": 0.15, "atoms_within_3.5_Å_of_it_xyz": "O 0.00 0.00 0.00; Zn -0.37 0.17 -1.97; Zn 0.04 2.06 -0.02; In -1.34 -0.63 1.63; In 1.72 -1.32 0.41; O 0.76 -1.26 2.31; O -0.29 2.14 -1.94; O -1.68 -2.43 0.27; O 1.93 2.32 0.45; O -2.36 -0.03 -2.05; O -2.85 0.82 1.16; O 1.03 -0.61 -3.04; O 1.30 -2.91 -0.95; O 3.27 -0.57 -0.79; Zn -2.45 -1.87 -1.51; O -0.66 2.94 1.67"}, "cell's_gap_eV": {"r²SCAN": 1.04, "HSE06": 2.18, "DD-PBE0": 2.9, "HISS": 3.07, "HSE06, relaxed": 2.21}, "calculated_static_permittivity_in_the_correction": 12.1, "charges": [{"charge": "+1", "starting_structures": "23", "it_is": "a chloride ion", "its_anions": [{"atom": "Cl", "its_metals_(and_how_many_O_each_has)": "Zn at 2.46 Å (4 O), Zn at 2.56 Å (4 O), In at 2.63 Å (5 O), In at 2.63 Å (4 O)", "Bader_charge_e": -0.66}], "from_the_chosen_site_Å": 0.27, "film's_change": {"furthest_move": "Zn by 0.71 Å", "move_over_0.5_Å": "2 Zn", "bonds_broken": "1 Zn–O", "bonds_made": "1 Zn–O"}, "atoms_within_3.5_Å_xyz": "Cl 0.00 0.00 0.00; Zn -0.53 0.27 -2.38; Zn 0.02 2.56 -0.08; In -1.43 -0.79 2.07; In 1.96 -1.57 0.79; O 0.69 -1.36 2.45; O -0.31 2.16 -1.95; O 1.89 2.29 0.57; O -1.71 -2.48 0.56; O -2.44 -0.05 -1.91; O 1.10 -0.66 -2.88; O -2.84 0.69 1.45; Zn -2.42 -1.87 -1.25; O 1.38 -3.01 -0.66; Zn -3.27 0.90 -0.45; O 3.34 -0.69 -0.52", "its_own_atoms'_wavenumbers_cm⁻¹": [280, 187, 166], "formation_energy_eV": {"r²SCAN": 0.76, "HSE06": 1.06, "DD-PBE0": 1.36, "HISS": 1.49, "HSE06, relaxed": 1.07}, "of_which_the_images'_correction_in_r²SCAN_eV": 0.1, "to_add_for_a_free_energy_eV": {"against": "1 bar of Cl₂ and 0.2 bar of O₂", "100 °C": -0.03}}, {"charge": "−1", "starting_structures": "53, of which 34 shared their charge with a band, or had no bond to hold it", "it_is": "a chloride ion, with two electrons trapped near it", "its_anions": [{"atom": "Cl", "its_metals_(and_how_many_O_each_has)": "Zn at 2.53 Å (3 O), In at 2.57 Å (4 O), In at 2.69 Å (4 O), Zn at 2.76 Å (4 O)", "Bader_charge_e": -0.68}], "trapped_electrons": {"of_the_highest_filled_level": "In with 3 O has 22% (and gains 0.78 e), Zn with 3 O has 14% (and gains 0.29 e)", "closest_of_those_metals": "In–Zn at 2.55 Å, against 3.04 in the perfect film"}, "from_the_chosen_site_Å": 0.21, "film's_change": {"furthest_move": "O by 1.95 Å", "move_over_0.5_Å": "2 O, 2 In and 2 Zn", "bonds_broken": "2 In–O and 2 Zn–O", "bonds_made": "1 In–O and 5 Zn–O"}, "atoms_within_3.5_Å_xyz": "Cl 0.00 0.00 0.00; Zn -0.42 0.39 -2.46; In -1.80 -0.38 1.80; In 2.17 -1.51 0.50; Zn 0.11 2.74 -0.28; O 1.35 -1.25 2.36; O -0.17 2.28 -2.11; O 1.97 2.42 0.30; O -2.34 0.22 -2.22; O -3.08 -1.14 0.24; O 1.17 -0.52 -3.09; Zn -2.49 -1.63 -1.54; O -2.80 1.37 1.26; O 1.43 -2.95 -0.89; Zn -3.27 0.98 -0.64", "its_own_atoms'_wavenumbers_cm⁻¹": [225, 212, 132], "trapped_electrons'_Kohn–Sham_level_from_the_conduction_edge_eV": {"r²SCAN": -0.29, "HSE06": -0.96, "DD-PBE0": -1.64, "HISS": -1.52, "HSE06, relaxed": -0.98}, "formation_energy_eV": {"r²SCAN": 2.81, "HSE06": 2.65, "DD-PBE0": 2.33, "HISS": 2.39, "HSE06, relaxed": 2.62}, "of_which_the_images'_correction_in_r²SCAN_eV": 0.09, "to_add_for_a_free_energy_eV": {"against": "1 bar of Cl₂ and 0.2 bar of O₂"}}], "between_the_charges'_forms_in_r²SCAN_Å": {"+1 and −1": 0.3}, "levels_from_the_conduction_edge_eV": {"(+1/−1)": {"r²SCAN": 1.03, "HSE06": 0.8, "DD-PBE0": 0.48, "HISS": 0.45, "HSE06, relaxed": 0.77}}, "stablest_of_these_charges_at_the_conduction_edge,_before_any_hop": {"r²SCAN": "+1", "HSE06": "+1", "DD-PBE0": "+1", "HISS": "+1", "HSE06, relaxed": "+1"}, "those_methods_agree_on_it": true, "notes": ["Adding this defect and undoing it lowered the cell by 0.08 eV in r²SCAN, so the search began again from the lower cell, in which the chosen O may have moved, and all values are counted from that.", "At charge −1, in r²SCAN, the highest filled level lies over the conduction edge or within 0.3 eV of it, so in a larger cell the band may take its electrons.", "In r²SCAN, HSE06, DD-PBE0, HISS and relaxed HSE06 it's a shallow donor here, unless the ion can leave its site behind, and this form at −1 is at most metastable."], "note_on_the_runs": "A run of rough relaxations has up to four, with the time of all and the steps of the longest.", "run_times": ["rough r²SCAN relaxations of a search, in our DFT code, 57 runs (150 atoms): 55 to 1,218 s each on 4 vCPUs (AMD EPYC, AMD EPYC 9755, Intel Xeon).", "relaxations with a learned potential, and not DFT, 2 runs (150 atoms): 5 to 6 s each on one shared H100.", "r²SCAN relaxation and single point, in our DFT code, 5 runs (150 atoms): 143 to 214 s each on 8 vCPUs (AMD EPYC, Intel Xeon, Intel Xeon 6975P-C).", "single points in HSE06, DD-PBE0, HISS, with the search for lower states, in our DFT code, 4 runs (150 atoms): 37 to 60 s each on one H100.", "HSE06 relaxation and single point, in our DFT code, 4 runs (150 atoms): 19 to 21 s each on one H100.", "r²SCAN force constants by finite differences, in our DFT code, 5 runs (150 atoms): 129 to 208 s each on 8 vCPUs (AMD EPYC, AMD EPYC 9755, Intel Xeon, Intel Xeon 6975P-C).", "the molecule Cl₂ in each method, with its modes, in our DFT code (2 atoms): 140 s on 8 vCPUs (AMD EPYC).", "the molecule O₂ in each method, in our DFT code (2 atoms): 44 s on one H200.", "rough r²SCAN relaxations of a search, in our DFT code (150 atoms): 45 s on 8 vCPUs (AMD EPYC).", "single points in r²SCAN, HSE06, DD-PBE0, HISS, with the search for lower states, in our DFT code (150 atoms): 94 s on one H100.", "single points in HSE06, with the search for lower states, in our DFT code (150 atoms): 31 s on one H100."]}